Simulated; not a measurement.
{"formula": "CsScSiS4", "space_group": "P2_1/m", "property": "band gap", "method": {"name": "HSE06, without phonons or spin–orbit coupling, but for the values that name the coupling", "program": "dft", "known_error": "In our tests on 150 semiconductors to which it gave 1 to 4 eV, HSE06 missed the measured gap by 0.3 eV on average, and was up to about 1 eV too narrow in ionic ones."}, "notes": ["HSE06's band edges were sought on its k-mesh, at points where the ground state's bands lie at or near their edges, and where its own levels pointed to a narrower gap. So a place that symmetry doesn't fix is usually taken from those bands, and is only rough.", "Coordinates of k are in the reciprocal axes of the conventional cell."], "values": {"band_gap_eV": 3.0, "gap_type": "indirect", "valence_top_at": "near k = (0.22, 0, −0.16)", "conduction_bottom_at": "zone-boundary point k = (0.5, 0, −0.5)", "least_direct_gap_eV": 3.05, "least_direct_gap_at": "zone-boundary point k = (0.5, 0, −0.5)", "band_gap_with_spin_orbit_eV": 3.0}, "structure": {"cell": {"a": 6.105, "b": 6.606, "c": 9.243, "beta": 109.57}, "sites": [["Cs", "2e", 0.2463, 0.25, 0.4442], ["Sc", "2e", 0.2795, 0.25, 0.9558], ["Si", "2e", 0.7244, 0.25, 0.8469], ["S", "2e", 0.9196, 0.25, 0.6986], ["S", "2e", 0.9561, 0.25, 0.0722], ["S", "4f", 0.488, 0.0015, 0.8142]], "relaxed_in": "r²SCAN+rVV10", "starting_structure": "a calculated one from the Alexandria database"}, "ground_state": {"method": "r²SCAN+rVV10", "program": "dft", "energy_above_hull_meV_per_atom": 15, "band_gap_eV": 2.25, "magnetic_order": "none"}, "notes_on_the_results": {"notes": ["Spin–orbit coupling doesn't change the gap in r²SCAN on this structure, and so is taken not to change HSE06's."]}, "run_times": {"this_property": ["HSE06 single point with band energies (14 atoms, 24 k-points, bands at 4 k-points): 8 s on 16 vCPUs (AMD EPYC).", "r²SCAN single point (14 atoms, 24 k-points): 11 s on 4 vCPUs (Intel Xeon).", "r²SCAN single point (14 atoms, 120 k-points): 25 s on 16 vCPUs (Intel Xeon).", "r²SCAN single point with band energies (14 atoms, 24 k-points, bands at 77 k-points): 6 s on 16 vCPUs (AMD EPYC).", "r²SCAN single point with band energies (14 atoms, 24 k-points, bands at 26 k-points): 12 s on 4 vCPUs (Intel Xeon).", "r²SCAN+SOC single point with band energies (14 atoms, 24 k-points, with a search for the band edges over many further k-points): 18 s on 16 vCPUs (Intel Xeon).", "Together these used 17 vCPU-minutes.", "Of these, the runs added for a study of the band edges with spin–orbit coupling (methods run: r²SCAN, r²SCAN+SOC) used 15 vCPU-minutes.", "A calculation may also rest on runs that weren't added for it."]}}